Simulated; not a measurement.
{"material": "Be(0001) on NiSi₂(111) (fluorite structure)", "family": "metal films on silicides and a germanide", "design": {"metal": "Be(0001)", "substrate": "NiSi2(111)"}, "interface": "Be(0001) on NiSi₂(111) (fluorite structure)", "metal_structure": "hcp", "model": "A clean film on a clean face, at 0 K. It is strained to a common cell with at least six of its atoms to a layer, and never to a smaller one or a multiple of that, even where the two lattices match, so it usually meets the face at many different sites. The work of adhesion is the work to part them, or twice the metal's surface energy if that is less. The contact angle follows from it by the Young–Dupré equation.", "method": "r²SCAN+rVV10 with PAW at 450 eV, in the DFT code. The learned potential PET-MAD searched for the face's reconstruction and the film's placing, and DFT relaxed the lowest that it found, with the ceramic's lower half held and the film's outer layers rigid. There is no dipole correction. Each material's crystal and surface energy, and an insulator's band edges, were calculated once beforehand, and aren't among this design's timed runs.", "check_against_measurements": {"summary": "No measurement of wetting was found for these crystals, so the values are unchecked. On insulating oxides and halides, the same method's changes were 0.73 J/m² off, against 0.84 for predicting none.", "properties": {}}, "work_of_adhesion_J_per_m2": 1.98, "work_to_part_J_per_m2": 1.98, "work_to_part_before_sides_relax_J_per_m2": 2.17, "work_to_part_by_PET_MAD_J_per_m2": 1.59, "given_back_as_sides_relax_J_per_m2": {"film": 0.14, "ceramic": 0.05}, "contact_angle_degrees": 90, "metal_surface_energy_J_per_m2": 1.99, "ceramic_surface_energy_mean_of_both_faces_J_per_m2": 1.33, "first_layer_above_highest_ceramic_atom_angstrom": 1.91, "first_layer_to_nearest_ceramic_atom": {"Be–Si": {"least_angstrom": 2.16, "mean_angstrom": 2.38, "film_atoms": 19, "film_atoms_near_the_least": 13, "near_means_within_angstrom": 0.35}, "Be–Ni": {"least_angstrom": 2.47, "mean_angstrom": 2.92, "film_atoms": 19, "film_atoms_near_the_least": 7, "near_means_within_angstrom": 0.35}}, "in_the_top_angstrom_of_a_cell_of_the_bare_face": "1 Si and 1 Ni", "area_angstrom2": 87.6, "film_principal_strains": [0.021, 0.021], "angle_as_laid_between_film_shortest_in_plane_bond_and_face_shortest_repeat_degrees": 17.5, "k_mesh": [3, 3, 1], "crystals": ["NiSi₂ is indexed in Fm-3m, with a = 5.376 Å, as DFT relaxed it. It started from the Crystallography Open Database's entry 1537763, which PET-MAD relaxed first."], "structure_relaxed_by_PET_MAD": {"cell_angstrom": [[-9.504, 3.292, 0.0], [-7.603, -6.584, 0.0], [0.0, 0.0, 25.954]], "elements": ["Si", "Si", "Si", "Si", "Si", "Si", "Si", "Ni", "Ni", "Ni", "Ni", "Ni", "Ni", "Ni", "Si", "Si", "Si", "Si", "Si", "Si", "Si", "Si", "Si", "Si", "Si", "Si", "Si", "Si", "Ni", "Ni", "Ni", "Ni", "Ni", "Ni", "Ni", "Si", "Si", "Si", "Si", "Si", "Si", "Si", "Si", "Si", "Si", "Si", "Si", "Si", "Si", "Ni", "Ni", "Ni", "Ni", "Ni", "Ni", "Ni", "Si", "Si", "Si", "Si", "Si", "Si", "Si", "Be", "Be", "Be", "Be", "Be", "Be", "Be", "Be", "Be", "Be", "Be", "Be", "Be", "Be", "Be", "Be", "Be", "Be", "Be", "Be", "Be", "Be", "Be", "Be", "Be", "Be", "Be", "Be", "Be", "Be", "Be", "Be", "Be", "Be", "Be", "Be", "Be", "Be", "Be", "Be", "Be", "Be", "Be", "Be", "Be", "Be", "Be", "Be", "Be", "Be", "Be", "Be", "Be", "Be", "Be", "Be", "Be", "Be", "Be", "Be", "Be", "Be", "Be", "Be", "Be", "Be", "Be", "Be", "Be", "Be", "Be", "Be", "Be", "Be", "Be", "Be"], "positions_angstrom": [[-9.514, -1.103, 5.5], [-7.613, 2.19, 5.5], [-5.712, -1.102, 5.5], [-11.415, -4.395, 5.5], [-1.911, -1.102, 5.5], [-7.613, -4.395, 5.5], [-13.316, -1.103, 5.5], [-11.411, -2.198, 6.205], [-9.51, 1.094, 6.205], [-7.61, -2.198, 6.205], [-5.709, 1.094, 6.205], [-3.808, -2.198, 6.205], [-9.51, -5.49, 6.205], [-15.213, -2.198, 6.205], [-13.312, -3.295, 6.907], [-11.411, -0.003, 6.907], [-9.51, -3.295, 6.907], [-7.609, -0.003, 6.907], [-5.708, -3.295, 6.907], [-3.808, -0.003, 6.907], [-0.006, -0.003, 6.907], [-11.407, -2.196, 8.491], [-9.506, 1.096, 8.491], [-7.606, -2.196, 8.491], [-5.705, 1.096, 8.491], [-3.804, -2.196, 8.491], [-9.506, -5.489, 8.491], [-15.209, -2.196, 8.491], [-13.306, -3.292, 9.264], [-11.405, -0.0, 9.264], [-9.504, -3.292, 9.264], [-7.603, -0.0, 9.264], [-5.702, -3.292, 9.264], [-3.802, -0.0, 9.264], [0.0, 0.0, 9.264], [-9.51, -1.102, 10.028], [-7.603, 2.195, 10.037], [-5.707, -1.098, 10.033], [-11.406, -4.395, 10.033], [-1.898, -1.101, 10.032], [-7.605, -4.391, 9.964], [-13.308, -1.094, 10.031], [-13.296, -3.294, 11.64], [-11.409, -0.003, 11.626], [-9.525, -3.3, 11.6], [-7.617, 0.009, 11.638], [-5.7, -3.282, 11.602], [-3.81, -0.022, 11.636], [0.006, -0.019, 11.605], [-9.523, -1.115, 12.338], [-7.599, 2.234, 12.37], [-5.752, -1.118, 12.357], [-11.379, -4.43, 12.358], [-1.891, -1.108, 12.351], [-7.609, -4.394, 12.197], [-13.31, -1.086, 12.348], [-11.443, -2.238, 13.114], [-9.468, 1.067, 13.116], [-7.686, -2.281, 13.106], [-5.707, 1.088, 13.119], [-3.818, -2.152, 13.111], [-9.396, -5.51, 13.105], [-15.247, -2.088, 13.107], [-18.83, 0.453, 15.119], [-16.622, 1.085, 15.196], [-14.456, 1.788, 15.008], [-21.572, -2.515, 15.097], [-19.36, -1.794, 15.187], [-17.157, -1.134, 14.634], [-14.94, -0.497, 15.118], [-12.764, 0.224, 15.126], [-10.559, 0.95, 15.13], [-19.853, -4.089, 14.907], [-17.701, -3.388, 15.103], [-15.494, -2.728, 15.177], [-13.255, -2.006, 14.9], [-11.032, -1.314, 15.143], [-18.356, 2.668, 14.882], [-23.733, -3.221, 15.079], [-15.965, -4.96, 15.04], [-13.765, -4.278, 15.08], [-21.046, -0.271, 15.0], [-19.767, -0.541, 16.871], [-17.558, 0.106, 16.897], [-15.334, 0.808, 16.873], [-22.468, -3.525, 16.859], [-20.264, -2.826, 16.866], [-18.051, -2.115, 16.902], [-15.88, -1.43, 16.896], [-13.653, -0.772, 16.836], [-11.459, -0.045, 16.883], [-13.157, 1.512, 16.899], [-18.59, -4.364, 16.834], [-16.384, -3.701, 16.87], [-14.156, -2.99, 16.863], [-11.958, -2.297, 16.899], [-19.234, 1.707, 16.84], [-17.066, 2.384, 16.867], [-9.259, 0.644, 16.901], [-14.662, -5.237, 16.859], [-21.953, -1.258, 16.863], [-18.864, 0.414, 18.669], [-16.663, 1.107, 18.669], [-14.462, 1.8, 18.669], [-21.565, -2.532, 18.669], [-19.364, -1.838, 18.669], [-17.164, -1.145, 18.669], [-14.963, -0.452, 18.669], [-12.762, 0.241, 18.669], [-10.561, 0.934, 18.669], [-19.865, -4.091, 18.669], [-17.664, -3.398, 18.669], [-15.463, -2.705, 18.669], [-13.262, -2.012, 18.669], [-11.061, -1.319, 18.669], [-18.364, 2.667, 18.669], [-23.766, -3.225, 18.669], [-15.963, -4.957, 18.669], [-13.762, -4.264, 18.669], [-21.065, -0.279, 18.669], [-19.765, -0.568, 20.454], [-17.564, 0.125, 20.454], [-15.363, 0.818, 20.454], [-22.466, -3.514, 20.454], [-20.265, -2.82, 20.454], [-18.064, -2.127, 20.454], [-15.863, -1.434, 20.454], [-13.662, -0.741, 20.454], [-11.461, -0.048, 20.454], [-13.162, 1.512, 20.454], [-18.564, -4.38, 20.454], [-16.363, -3.687, 20.454], [-14.162, -2.994, 20.454], [-11.962, -2.3, 20.454], [-19.264, 1.685, 20.454], [-17.064, 2.378, 20.454], [-9.26, 0.645, 20.454], [-14.663, -5.246, 20.454], [-21.966, -1.261, 20.454]]}, "structure_relaxed_by_DFT": {"cell_angstrom": [[-9.504, 3.292, 0.0], [-7.603, -6.584, 0.0], [0.0, 0.0, 25.954]], "elements": ["Si", "Si", "Si", "Si", "Si", "Si", "Si", "Ni", "Ni", "Ni", "Ni", "Ni", "Ni", "Ni", "Si", "Si", "Si", "Si", "Si", "Si", "Si", "Si", "Si", "Si", "Si", "Si", "Si", "Si", "Ni", "Ni", "Ni", "Ni", "Ni", "Ni", "Ni", "Si", "Si", "Si", "Si", "Si", "Si", "Si", "Si", "Si", "Si", "Si", "Si", "Si", "Si", "Ni", "Ni", "Ni", "Ni", "Ni", "Ni", "Ni", "Si", "Si", "Si", "Si", "Si", "Si", "Si", "Be", "Be", "Be", "Be", "Be", "Be", "Be", "Be", "Be", "Be", "Be", "Be", "Be", "Be", "Be", "Be", "Be", "Be", "Be", "Be", "Be", "Be", "Be", "Be", "Be", "Be", "Be", "Be", "Be", "Be", "Be", "Be", "Be", "Be", "Be", "Be", "Be", "Be", "Be", "Be", "Be", "Be", "Be", "Be", "Be", "Be", "Be", "Be", "Be", "Be", "Be", "Be", "Be", "Be", "Be", "Be", "Be", "Be", "Be", "Be", "Be", "Be", "Be", "Be", "Be", "Be", "Be", "Be", "Be", "Be", "Be", "Be", "Be", "Be", "Be", "Be"], "positions_angstrom": [[-9.514, -1.103, 5.5], [-7.613, 2.19, 5.5], [-5.712, -1.102, 5.5], [-11.415, -4.395, 5.5], [-1.911, -1.102, 5.5], [-7.613, -4.395, 5.5], [-13.316, -1.103, 5.5], [-11.411, -2.198, 6.205], [-9.51, 1.094, 6.205], [-7.61, -2.198, 6.205], [-5.709, 1.094, 6.205], [-3.808, -2.198, 6.205], [-9.51, -5.49, 6.205], [-15.213, -2.198, 6.205], [-13.312, -3.295, 6.907], [-11.411, -0.003, 6.907], [-9.51, -3.295, 6.907], [-7.609, -0.003, 6.907], [-5.708, -3.295, 6.907], [-3.808, -0.003, 6.907], [-0.006, -0.003, 6.907], [-11.407, -2.196, 8.491], [-9.506, 1.096, 8.491], [-7.606, -2.196, 8.491], [-5.705, 1.096, 8.491], [-3.804, -2.196, 8.491], [-9.506, -5.489, 8.491], [-15.209, -2.196, 8.491], [-13.306, -3.292, 9.264], [-11.405, 0.0, 9.264], [-9.504, -3.292, 9.264], [-7.603, 0.0, 9.264], [-5.702, -3.292, 9.264], [-3.802, 0.0, 9.264], [0.0, 0.0, 9.264], [-9.51, -1.109, 10.037], [-7.605, 2.2, 10.055], [-5.71, -1.102, 10.043], [-11.401, -4.395, 10.044], [-1.893, -1.097, 10.048], [-7.604, -4.389, 9.958], [-13.314, -1.092, 10.047], [-13.317, -3.284, 11.629], [-11.415, -0.005, 11.616], [-9.521, -3.308, 11.584], [-7.623, -0.015, 11.624], [-5.714, -3.285, 11.588], [-3.792, -0.013, 11.623], [0.007, -0.012, 11.592], [-9.537, -1.136, 12.358], [-7.602, 2.224, 12.409], [-5.749, -1.113, 12.375], [-11.384, -4.427, 12.378], [-1.872, -1.107, 12.388], [-7.611, -4.393, 12.182], [-13.326, -1.071, 12.383], [-11.464, -2.233, 13.058], [-9.472, 1.044, 13.058], [-7.668, -2.274, 13.047], [-5.706, 1.085, 13.065], [-3.808, -2.142, 13.057], [-9.411, -5.492, 13.048], [-15.259, -2.113, 13.051], [-18.838, 0.475, 15.034], [-16.608, 1.092, 15.127], [-14.472, 1.807, 14.91], [-21.576, -2.515, 15.028], [-19.38, -1.78, 15.116], [-17.157, -1.141, 14.654], [-14.92, -0.505, 15.034], [-12.764, 0.19, 15.04], [-10.592, 0.969, 15.045], [-19.853, -4.088, 14.851], [-17.724, -3.408, 15.013], [-15.5, -2.743, 15.108], [-13.258, -2.001, 14.844], [-11.007, -1.297, 15.065], [-18.358, 2.661, 14.83], [-23.731, -3.22, 15.01], [-15.942, -4.951, 14.929], [-13.77, -4.28, 15.005], [-21.06, -0.288, 14.904], [-19.768, -0.518, 16.786], [-17.563, 0.095, 16.802], [-15.314, 0.799, 16.79], [-22.468, -3.528, 16.775], [-20.263, -2.831, 16.786], [-18.036, -2.115, 16.803], [-15.884, -1.418, 16.803], [-13.652, -0.781, 16.752], [-11.456, -0.042, 16.805], [-13.153, 1.515, 16.805], [-18.596, -4.359, 16.75], [-16.398, -3.711, 16.786], [-14.149, -2.987, 16.783], [-11.962, -2.296, 16.806], [-19.22, 1.711, 16.758], [-17.067, 2.391, 16.787], [-9.256, 0.641, 16.806], [-14.662, -5.234, 16.774], [-21.948, -1.255, 16.778], [-18.86, 0.416, 18.587], [-16.659, 1.109, 18.587], [-14.458, 1.802, 18.587], [-21.561, -2.53, 18.587], [-19.36, -1.837, 18.587], [-17.159, -1.144, 18.587], [-14.958, -0.45, 18.587], [-12.758, 0.243, 18.587], [-10.557, 0.936, 18.587], [-19.86, -4.089, 18.587], [-17.66, -3.396, 18.587], [-15.459, -2.703, 18.587], [-13.258, -2.01, 18.587], [-11.057, -1.317, 18.587], [-18.36, 2.668, 18.587], [-23.762, -3.223, 18.587], [-15.959, -4.956, 18.587], [-13.758, -4.263, 18.587], [-21.061, -0.277, 18.587], [-19.76, -0.566, 20.372], [-17.56, 0.127, 20.372], [-15.359, 0.82, 20.372], [-22.462, -3.512, 20.372], [-20.261, -2.819, 20.372], [-18.06, -2.126, 20.372], [-15.859, -1.432, 20.372], [-13.658, -0.739, 20.372], [-11.457, -0.046, 20.372], [-13.158, 1.513, 20.372], [-18.56, -4.378, 20.372], [-16.359, -3.685, 20.372], [-14.158, -2.992, 20.372], [-11.957, -2.299, 20.372], [-19.26, 1.686, 20.372], [-17.059, 2.38, 20.372], [-9.256, 0.647, 20.372], [-14.658, -5.244, 20.372], [-21.961, -1.259, 20.372]]}, "run_times": ["search of a film's placings with PET-MAD (139 atoms): 139 s on 16 vCPUs (AMD EPYC).", "r²SCAN+rVV10 relaxation of a slab, 5 runs (63 to 139 atoms): 37 to 149 s each on 16 vCPUs (AMD EPYC, Intel Xeon)."]}